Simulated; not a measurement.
{"formula": "YRuAl5", "space_group": "P4/mmm", "property": "optical response and colour of a metal", "method": {"name": "r²SCAN", "program": "dft", "known_error": "In our tests on 21 metals, its reflectance near 633 nm missed the measured one by 4 percentage points in the median, but by 19 to 28 in copper, TiN and AuAl₂, and in an earlier test by 38 in VN."}, "notes": ["The spectrum is that of independent particles, without local fields or spin–orbit coupling. The free electrons' damping isn't calculated, but taken as 0.1 eV. The transitions between bands are smeared by 0.1 eV, and their lifetimes, which would smooth peaks and dips, are left out.", "A reflectance is a flat surface's at normal incidence, and the colour is that of its mirror reflection in daylight. They and ε are means over polarisations. The film is free-standing and has that mean ε, and the sunlight is AM1.5G. The sphere is far smaller than the wavelength, and a value for a range is a mean over photon energy.", "The lowest plasmon is taken as the first energy at which ε₁ rises through zero with an ε₂ under 2, or under 5 if that zero is sharp. The strongest peak of energy loss can lie far higher. Over 8 eV ε₁ often grazes zero, so the plasmon can be many eV wide, and another zero could have counted. Its energy hasn't been tested against measurement."], "values": {"unscreened_plasma_energy_of_free_electrons_eV": 4.74, "least_unscreened_plasma_energy_over_polarisations_eV": 4.02, "polarisation_of_plasmon_and_onset": "across c", "lowest_plasmon_eV": 16.17, "interband_onset_eV": null, "reflectance_percent": {"450 nm": 46, "550 nm": 49, "633 nm": 52, "650 nm": 53}, "permittivity_at_633_nm": {"ε1": -0.6, "ε2": 17}, "interband_ε2": {"0.5 eV": 62, "0.75 eV": 27, "1 eV": 19, "1.25 eV": 17, "1.5 eV": 23, "2 eV": 16, "3 eV": 14, "5 eV": 11}, "plasmonic_quality_−ε1/ε2_at_633_nm": 0.03, "colour_CIELAB": {"L*": 76, "a*": 2, "b*": 3, "C*": 3}, "sunlight_absorbed_by_an_opaque_piece_percent": 44, "daylight_through_a_10_nm_film_percent": 28, "width_of_hyperbolic_range_eV": 0.0, "absorption_of_a_small_sphere_in_water_um2_per_um3": {"400 to 700 nm": 17, "700 to 1350 nm": 6.5}, "mean_interband_ε2_from_800_to_2500_nm": 26}, "structure": {"cell": {"a": 4.272, "c": 6.932}, "sites": [["Y", "1a", 0, 0, 0], ["Ru", "1b", 0, 0, 0.5], ["Al", "1c", 0.5, 0.5, 0], ["Al", "4i", 0, 0.5, 0.3084]], "relaxed_in": "r²SCAN", "starting_structure": "a calculated one from the Open Quantum Materials Database"}, "ground_state": {"method": "r²SCAN", "program": "dft", "energy_above_hull_meV_per_atom": 52, "magnetic_order": "none"}, "notes_on_the_results": {"notes": ["The free electrons' plasma energy is 4.74 eV (5.1 across c and 4.0 along c). The plasmon is given for light polarised across c, where the crystal conducts best. That polarisation's ε₁ first rises through zero at 1.32 eV, but with an ε₂ of 18 that is too damped to count as a plasmon. The lowest zero that is sharp, or has little loss, is the plasmon at 16.17 eV.", "Up to 8 eV, the mean ε₂ of the transitions between bands has local peaks of 62 at 0.5 eV, 23 at 1.5 eV and 13 at 4.3 eV. For light polarised across c, the ε₂ of the transitions between bands is already over 1 at 0.3 eV, the lowest energy that is looked at, so no onset is given. A clear window, in which it stays under 1 just above the plasmon, is looked for only where the plasmon lies under 5 eV.", "At 633 nm, by axis, ε is −1.8 + 15i across c and 1.7 + 21i along c.", "The absorption of a small sphere of it in water has no strong, clear peak between 0.5 and 5 eV, but rises to 50 μm² per μm³ by 5 eV. The sphere's plasmon needs ε₁ near −3.5 and a small ε₂.", "From 3.25 eV to 4.34 eV, ε₁ is negative for one polarisation and positive for another, and that is the widest of several such stretches. But to count as hyperbolic it has to be larger in size than ε₂ in both, and no such range is 0.05 eV wide. Within that stretch it comes nearest at 3.84 eV, where ε is 2.3 + 9.4i across c and −2.4 + 11i along c."]}, "run_times": {"this_property": ["r²SCAN single point with independent-particle optics (7 atoms, 490 k-points, 245-point k-mesh for the optics, 71 bands, k·p interpolation between the k-points): 35 s on 4 vCPUs (AMD EPYC)."]}}